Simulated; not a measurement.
{"formula": "BaLaSi4N7", "space_group": "P6_3mc", "property": "lattice thermal conductivity", "of": {"temperature_K": 600}, "method": {"name": "the phonons' Boltzmann equation with three-phonon, four-phonon and isotope scattering, and wave-like tunnelling between branches, on forces from r²SCAN", "program": "The DFT code, phono3py 4.13 and FourPhonon 1.3, with our own scripts for the force constants", "known_error": "In our test of r²SCAN near 300 K on 7 crystals with such strongly damped phonons, it was typically a factor of 1.4 from the measured value, and mostly too low."}, "notes": ["The crystal is taken as perfectly ordered, and any mixing of its elements on one kind of site, as in a solid solution, would usually lower the conductivity, and greatly if their masses differ widely.", "The conductivity is a mean over directions, for the perfect lattice as it is at 0 K, whether or not that survives to this temperature.", "The force constants were fitted to the forces in 54 randomly displaced supercells, with Born charges found by perturbation theory with r²SCAN.", "The strongest bonds set the cubic forces' share, which says little of a loosely held atom.", "The carriers' medians are weighted by the heat that each mode carries, and that of the free path needn't be the product of the other two. These medians follow whichever modes still carry the heat, so more scattering can raise them.", "Branches are counted from the lowest at each wavevector.", "The phonons' mesh has 245 wavevectors, and a listed mode's share of the heat is that of all its equivalent wavevectors together. The modes nearest Γ also stand for the longer waves that the mesh misses, so their shares, and those of the lowest frequencies, depend on the mesh.", "Tunnelling between branches is in the conductivity, and is left out of the shares of the heat and of the medians.", "An element's sites are numbered in the order in which the structure lists them.", "Wavevectors q are in the reciprocal axes of the conventional cell.", "The remaining notes are on the crystal's structure and ground state.", "The gap in r²SCAN is typically 20 to 30% too narrow, by our tests."], "caution": "Some of these results are doubtful; see the notes after them.", "structure": {"cell": {"a": 6.185, "c": 10.087}, "sites": [["Ba", "2b", "1/3", "2/3", 0], ["La", "2b", "1/3", "2/3", 0.3717], ["Si", "2a", 0, 0, 0.4534], ["Si", "6c", 0.1749, 0.8251, 0.681], ["N", "2a", 0, 0, 0.2638], ["N", "6c", 0.148, 0.852, 0.5144], ["N", "6c", 0.4835, 0.5165, 0.7283]], "relaxed_in": "r²SCAN", "starting_structure": "a guess, made by putting other elements into another crystal's structure, and relaxing or resizing it with learned potentials"}, "values": {"conductivity_W_per_m_K": 2.1, "conductivity_by_axis_W_per_m_K": {"a": 2.0, "b": 2.0, "c": 2.2}, "isotopically_pure_conductivity_W_per_m_K": 2.1, "conductivity_in_100_nm_grains_W_per_m_K": 1.8, "conductivity_by_axis_within_one_100_nm_grain_W_per_m_K": {"a": 1.8, "b": 1.8, "c": 1.8}, "frequency_below_which_heat_is_carried_in_100_nm_grains_cm-1": {"50%": 76, "90%": 513}, "percent_of_heat_by_the_lowest_three_branches_in_100_nm_grains": 57, "lattice_thermal_diffusivity_mm2_per_s": 0.73, "isochoric_heat_capacity_MJ_per_m3_K": 2.81, "heat_carriers": {"median_free_path_nm": 16, "median_speed_km_per_s": 3.4, "median_lifetime_ps": 3.7, "percent_of_heat_capacity_that_carries_half_the_heat": 0.43}, "frequency_below_which_heat_is_carried_cm-1": {"50%": 63, "90%": 461}, "percent_of_heat_by_frequency_cm-1": {"0 to 100": 68, "100 to 200": 9, "200 to 300": 4, "300 to 400": 6, "400 to 500": 5, "500 to 600": 2, "600 to 700": 1, "700 to 800": 1, "over 800": 4}, "percent_of_heat_by_branch": {"1": 17, "2": 26, "3": 21, "4": 1, "5": 2, "6": 0, "7 to 78": 32}, "modes_that_carry_the_most_heat": [{"branch": 2, "at": "q = (1/7, 0, 0)", "equivalent_wavevectors": 6, "frequency_cm-1": 37, "speed_km_per_s": 4.0, "lifetime_ps": 12, "percent_of_heat": 8.0}, {"branch": 3, "at": "q = (0, 0, 1/5)", "equivalent_wavevectors": 2, "frequency_cm-1": 50, "speed_km_per_s": 7.1, "lifetime_ps": 12, "percent_of_heat": 6.3}, {"branch": 3, "at": "q = (1/7, 0, 1/5)", "equivalent_wavevectors": 12, "frequency_cm-1": 77, "speed_km_per_s": 5.3, "lifetime_ps": 3.4, "percent_of_heat": 6.2}, {"branch": 3, "at": "q = (1/7, 0, 0)", "equivalent_wavevectors": 6, "frequency_cm-1": 63, "speed_km_per_s": 6.2, "lifetime_ps": 3.9, "percent_of_heat": 6.2}, {"branch": 2, "at": "q = (1/7, 0, 1/5)", "equivalent_wavevectors": 12, "frequency_cm-1": 45, "speed_km_per_s": 3.6, "lifetime_ps": 6.7, "percent_of_heat": 5.6}, {"branch": 1, "at": "q = (1/7, 0, 1/5)", "equivalent_wavevectors": 12, "frequency_cm-1": 43, "speed_km_per_s": 3.4, "lifetime_ps": 5.4, "percent_of_heat": 4.2}, {"branch": 1, "at": "q = (1/7, 0, 0)", "equivalent_wavevectors": 6, "frequency_cm-1": 33, "speed_km_per_s": 3.5, "lifetime_ps": 7.5, "percent_of_heat": 3.8}, {"branch": 1, "at": "q = (0, 0, 1/5)", "equivalent_wavevectors": 2, "frequency_cm-1": 29, "speed_km_per_s": 4.2, "lifetime_ps": 21, "percent_of_heat": 3.7}], "heat_capacity_weighted_anharmonic_linewidth_percent_of_frequency": 4.1, "cubic_forces_at_classical_thermal_displacements_percent_of_harmonic": 18, "four_phonon_percent_of_heat_carrying_phonons_scattering": 14, "tunnelling_percent_of_conductivity": 29}, "ground_state": {"method": "r²SCAN", "program": "dft", "energy_above_hull_meV_per_atom": 88, "magnetic_order": "none"}, "notes_on_the_results": {"notes": ["The conductivity would be 15% higher without four-phonon scattering, and unchanged in the relaxation-time approximation.", "Our own correction for the longest sound waves, which phono3py's mesh samples poorly, gives 13% of the conductivity.", "The grains' walls are taken to scatter every phonon. The conductivity in grains includes 0.60 W/(m K) of tunnelling, which was calculated again with the walls' scattering added to the modes' widths. The values by axis within one grain include tunnelling.", "Tunnelling isn't calculated again for the mean values without four-phonon scattering and with one isotope of each element, but is held at 0.60 W/(m K).", "By the fitted force constants, the lowest optical mode at Γ is 86 cm⁻¹, moving the atoms mostly perpendicular to c, with 84% of its kinetic energy on N (75% on N2) and 16% on Si (16% on Si2); and the lowest mode of the waves that double the cell, at A, is 64 cm⁻¹, moving the atoms mostly perpendicular to c, with 46% of its kinetic energy on Ba, 31% on La, 13% on Si (10% on Si2) and 11% on N. A mode can be low because its atoms are heavy, so these shares needn't show which atom is held most loosely.", "At 600 K its phonons are strongly damped. Heat then also shifts their frequencies, which is left out, and can change the value by a third or more.", "A separate calculation of its harmonic spectrum, by frozen waves, found no imaginary mode at its own wavevectors."]}, "run_times": {"this_property": ["Drawing of randomly displaced supercells: 2 s on 4 vCPUs (AMD EPYC).", "r²SCAN single point, 52 runs: from 6 s (78 atoms, 4 k-points) to 63 s (130 atoms, 6 k-points) on 16 vCPUs, summing to 11 min.", "r²SCAN single point, 6 runs: from 14 s (104 atoms, 1 k-point) to 16 s (78 atoms, 2 k-points) on 4 vCPUs (Intel Xeon), summing to 91 s.", "r²SCAN DFPT permittivity and Born charges with their ground state (26 atoms, 48 k-points, further k-points of its own for the field's response): 14 s on 16 vCPUs (AMD EPYC).", "phono3py and FourPhonon, phonon Boltzmann transport with three-phonon scattering and randomly sampled four-phonon processes, after a fit of force constants to given forces (26 atoms, 245 three-phonon q-points): 7.9 min on 16 vCPUs (AMD EPYC).", "Together these used 5.3 vCPU-hours."]}}